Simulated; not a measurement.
{"formula": "Be2GeSiP4", "space_group": "I-4", "property": "point defect", "of": {"defect": "Al on Be's site", "site": ["Be", "2c", 0, 0.5, 0.25]}, "method": {"name": "HSE06 supercell at one k-point, with the atoms held where r²SCAN left them after a search in PBEsol, and corrected for its size", "program": "VASP 6.6.1, with our DFT code for the band gap and the permittivities, and pydefect 0.10.1 for the correction", "known_error": "Twenty donors' levels were 0.13 eV from measured ones on average, but the eight deeper than 0.1 eV were 0.3 off and the worst 1.2."}, "notes": ["Only the nearest neighbours are listed, so longer bonds may be left out.", "A shallow level's depth isn't the hybrid's own, since the model takes its mass and permittivity from the study in r²SCAN."], "caution": "Some of these results are doubtful; see the notes after them.", "values": {"host_band_gap_eV": 1.58, "stable_charges": [1, 0], "transition_levels": [{"charges": "+1/0", "above_valence_band_eV": 1.53, "below_conduction_band_eV": 0.04, "kind": "shallow donor"}]}, "structure": {"cell": {"a": 5.152, "c": 10.293}, "sites": [["Be", "2a", 0, 0, 0], ["Be", "2c", 0, 0.5, 0.25], ["Ge", "2b", 0, 0, 0.5], ["Si", "2d", 0, 0.5, 0.75], ["P", "8g", 0.2306, 0.2437, 0.1274]], "relaxed_in": "r²SCAN", "starting_structure": "a calculated one from the Open Quantum Materials Database"}, "ground_state": {"method": "r²SCAN", "program": "our DFT code", "energy_above_hull_meV_per_atom": 0, "magnetic_order": "none"}, "notes_on_the_results": {"notes": ["Charges from +1 to −1 were calculated, in a supercell of 48 atoms whose images lie 9.6 Å apart. There, at one mean-value k-point, away from Γ, VASP relaxed ten defect structures with PBEsol, and then, with r²SCAN, the best at each charge that the defect held. A relaxation stops, often at its first step in the second functional, once it is predicted to gain under 4 meV more in the first or 8 meV in the second, and that gain is counted. One that runs out of steps may have up to 50 meV left. The size correction (after Kumagai and Oba) uses a static permittivity of 10.2 to 10.6 by axis. Of two sites it is on the one that is lowest at a charge of +1, by 0.04 eV in PBEsol. Its other charges were started only there, and on another site its levels may differ.", "VASP then ran HSE06 on two of the defect's structures and on the perfect cell, with the atoms held. Those are the states that were stable in r²SCAN or might become so, and the hybrid hasn't tested any other charge. The valence-band top is the perfect cell's highest level, moved by r²SCAN's step from its k-point to the true top, and the gap of 1.6 eV is HSE06's by our DFT code.", "As the Fermi level rises through the gap, the defect's charge goes from +1 to 0. (+1/0) is shallow: no deeper state of its electron was found, and a hydrogen-like model with a calculated band mass of 0.35 free-electron masses binds it by roughly 0.044 eV. No negative state was found to be stable in the gap.", "Counting from the valence-band top, the study from r²SCAN's energies, in the same gap, has (+1/0) shallow, about 0.044 eV from the conduction-band bottom by a hydrogen-like model.", "At a charge of +1, it has 4 P at 2.32 Å, where Be had 4 P at 2.18 Å.", "At a charge of −1 the extra electrons spread widely from each of the search's usual starting structures that settled in PBEsol, whose conduction band lies too low. So three distorted starting structures were relaxed again at a k-point where that band lies 0.09 eV higher. None gave a settled structure with those electrons localised in the gap. A DX centre isn't ruled out.", "The remaining notes are on the crystal's structure and ground state.", "At its size, the gap in r²SCAN is typically 20 to 40% too narrow, by our tests, and can be under half the real one."]}, "run_times": {"this_property": ["Our DFT code, r²SCAN single point (8 atoms, 75 k-points): 7 s on 4 vCPUs (AMD EPYC).", "Our DFT code, HSE06 single point with band energies (8 atoms, 128 k-points, bands at 2 k-points): 36 s on 16 vCPUs (AMD EPYC).", "Our DFT code, r²SCAN single point with band energies (8 atoms, 128 k-points, bands at 4 k-points): 7 s on 4 vCPUs (AMD EPYC).", "Our DFT code, r²SCAN DFPT Γ-point phonons, permittivity and Born charges with their ground state (8 atoms, 128 k-points, 432-point k-mesh for the density and further k-points of its own for the field's response): 24 s on 16 vCPUs (AMD EPYC).", "pydefect, finite-size charge corrections, 11 runs: 2 to 3 s each on 4 vCPUs, summing to 28 s.", "Its runs, timed or not, include those on the perfect crystal, and the semilocal search for the defect's structures."]}}